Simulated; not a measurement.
{"formula": "Si2SeS3", "space_group": "Cm", "property": "effective masses", "method": {"name": "r²SCAN+rVV10 without spin–orbit coupling or phonons, as the bare bands' conductivity masses, averaged over each edge's carriers at 300 K", "program": "The DFT code and BoltzTraP2 26.3.1", "known_error": "In our tests against HSE06 with spin–orbit coupling, r²SCAN's mean masses were 8% off for the electrons of 12 semiconductors and 13% off for the holes of nine, which were mostly too light."}, "notes": ["A carrier's mass is the harmonic mean over directions.", "The distance to the next band is the least at one k-point, among the states within 0.1 eV of the edge.", "Coordinates of k are in the reciprocal axes of the conventional cell.", "The remaining notes are on the crystal's structure and ground state.", "The gap in r²SCAN+rVV10 is typically 20 to 30% too narrow, by our tests."], "values": {"electron_mass_mₑ": 0.9, "electron_masses_by_direction_mₑ": {"at 9° from the normal to the ab plane": 0.63, "at 9° from a": 0.82, "along b": 2.0}, "electron_density_of_states_mass_mₑ": 1.5, "effective_density_of_conduction_states_at_300_K_per_cm3": 4.7e+19, "conduction_bottom_at": "near k = (1, 0.14, 0)", "distance_to_the_next_conduction_band_eV": 1.06, "hole_mass_mₑ": 1.8, "hole_masses_by_direction_mₑ": {"along b": 1.2, "at 5° from c": 1.4, "at 5° from the normal to the bc plane": 7.5}, "hole_density_of_states_mass_mₑ": 3.2, "effective_density_of_valence_states_at_300_K_per_cm3": 1.4e+20, "valence_top_at": "near k = (0.47, 0, −0.56)", "distance_to_the_next_valence_band_eV": 0.75}, "structure": {"cell": {"a": 11.173, "b": 5.597, "c": 5.618, "beta": 119.97}, "sites": [["Si", "4b", 0, 0.2472, 0], ["Se", "2a", 0.3722, 0, 0.6461], ["S", "2a", 0.1181, 0, 0.9115], ["S", "2a", 0.6164, 0, 0.3186], ["S", "2a", 0.8865, 0, 0.1012]], "relaxed_in": "r²SCAN+rVV10", "starting_structure": "a calculated one from the Open Quantum Materials Database"}, "ground_state": {"method": "r²SCAN+rVV10", "program": "dft", "energy_above_hull_meV_per_atom": 13, "magnetic_order": "none"}, "run_times": {"this_property": ["r²SCAN+rVV10 single point with band energies, 2 runs (6 atoms, 4×4×4 k-mesh): 7 s (bands at 2 k-points) and 11 s (bands at 102 k-points) on 4 vCPUs (AMD EPYC).", "r²SCAN+rVV10 single point with band energies, 4 runs (6 atoms, 4×4×4 k-mesh): from 6 s (bands at 255 k-points) to 10 s (bands at 320 k-points) on 16 vCPUs (AMD EPYC), summing to 29 s.", "BoltzTraP2, band interpolation and Boltzmann transport (6 atoms, 2 bands, 603 irreducible k-points): 6 s on 4 vCPUs (Intel Xeon).", "Together these used 9.3 vCPU-minutes."]}}